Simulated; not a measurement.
{"formula": "Sc3Ga2Ge3", "space_group": "I4cm", "property": "plasma frequency and Fermi velocity", "method": {"name": "r²SCAN", "program": "The DFT code and BoltzTraP2 26.3.1", "known_error": "In our tests on 28 metals, its plasma frequencies missed the measured ones by 13% in the median and were mostly too high, most of all in the magnets Fe and FeSn, at 1.7 and 2.6 times the measured."}, "notes": ["BoltzTraP2 interpolated the bands from 480 irreducible k-points. The sums over the Fermi surface are at 300 K, without spin–orbit coupling. The plasma frequency is Drude's, unscreened. All electrons are taken to have one mean free path λ, which isn't calculated. Correlations that make electrons heavier are left out."], "values": {"plasma_frequency_eV": 3.2, "rms_fermi_velocity_1e5_m_per_s": 4.06, "resistivity_times_mean_free_path_1e-16_ohm_m2": 20.7, "lowest_plasma_frequency_eV": 2.81, "highest_plasma_frequency_eV": 3.86, "resistivity_times_mean_free_path_along_best_axis_1e-16_ohm_m2": 14.6, "resistivity_times_mean_free_path_along_worst_axis_1e-16_ohm_m2": 26.1}, "structure": {"cell": {"a": 7.483, "c": 10.403}, "sites": [["Sc", "4a", 0, 0, 0], ["Sc", "8c", 0.1594, 0.6594, 0.2344], ["Ga", "8c", 0.1404, 0.6404, 0.918], ["Ge", "4a", 0, 0, 0.2509], ["Ge", "8c", 0.1499, 0.6499, 0.5511]], "relaxed_in": "r²SCAN", "starting_structure": "a calculated one, made by putting other elements into a structure from the Materials Project or the Crystallography Open Database and relaxing it with the learned potential PET-OMat"}, "ground_state": {"method": "r²SCAN", "program": "dft", "energy_above_hull_meV_per_atom": 35, "magnetic_order": "none"}, "notes_on_the_results": {"notes": ["The plasma frequency is 2.81 eV in the ab plane and 3.86 along c, with a root mean square of 3.20. On their own k-mesh, these sums have 0.43 states per eV and atom at the Fermi level.", "The resistivity times λ is 26.1 × 10⁻¹⁶ Ω m² in the ab plane and 14.6 along c, with a harmonic mean of 20.7."]}, "run_times": {"this_property": ["r²SCAN single point with band energies, 7 runs (16 atoms, 192 k-points): from 11 s (bands at 40 k-points) to 2.0 min (bands at 320 k-points) on 16 vCPUs, summing to 6.4 min.", "BoltzTraP2, band interpolation and Boltzmann transport, 4 runs (16 atoms, 7 bands): from 3 s (40 irreducible k-points) to 5 s (480 irreducible k-points) on 4 vCPUs (Intel Xeon), summing to 15 s.", "Together these used 1.7 vCPU-hours."]}}